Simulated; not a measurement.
{"formula": "SrPd2Bi3", "space_group": "C2/m", "property": "Bader charges", "method": {"name": "r²SCAN+rVV10, with Bader's analysis of the density", "program": "our DFT code", "known_error": "In our tests on over 100 crystals, our DFT code's and VASP's mean charges of an element differed by 0.01 e in the median, and by about 0.3 e at most, in perchlorates, where our DFT code's match a calculation with all the electrons."}, "notes": ["Sites are numbered by element in the order of the structure's list, and are given only where an element's atoms differ by 0.05 e or more.", "A Bader charge is not an oxidation state: in a salt it's usually smaller, and in an alloy it also counts how the atoms share the space.", "Our own script averages the atoms' charges, and gives any maximum of the density on a bond between two like atoms of a non-metal or metalloid to those atoms.", "Electrons between the atoms, as in an electride, count as an atom's unless the density has a maximum there.", "The values leave out spin–orbit coupling."], "structure": {"cell": {"a": 17.099, "b": 4.367, "c": 9.051, "beta": 111.86}, "sites": [["Sr", "4i", 0.1208, 0, 0.1251], ["Pd", "4i", 0.191, 0, 0.6487], ["Pd", "4i", 0.4885, 0, 0.1472], ["Bi", "4i", 0.0326, 0, 0.682], ["Bi", "4i", 0.3184, 0, 0.1451], ["Bi", "4i", 0.3371, 0, 0.5589]], "relaxed_in": "r²SCAN+rVV10", "starting_structure": "a calculated one from the Alexandria database"}, "values": {"mean_charges_e": {"Sr": 1.37, "Pd": -0.72, "Bi": 0.02}, "charges_of_unlike_sites_e": {"Pd1": -0.56, "Pd2": -0.87, "Bi1": 0.18, "Bi2": -0.13, "Bi3": 0.02}, "mean_basin_volumes_Å3": {"Sr": 19.6, "Pd": 23.6, "Bi": 30.0}}, "ground_state": {"method": "r²SCAN+rVV10", "program": "our DFT code", "energy_above_hull_meV_per_atom": 128, "magnetic_order": "none"}, "run_times": {"this_property": ["Our DFT code, r²SCAN+rVV10 single point with Bader charges (12 atoms, 360 k-points): 17 s on 16 vCPUs (AMD EPYC)."]}}